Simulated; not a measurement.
{"material": "amorphous SiO₂/largely crystalline HfO₂ with an oxide layer of 75% Sn and 25% Nd", "family": "dipole layers between amorphous silica and largely crystalline hafnia", "design": {"dopant": "Sn", "codopant": "Nd", "share": 25}, "added_cations_1e14_per_cm2": {"Nd": 1.81, "Sn": 5.44}, "method": "Learned potentials made this structure. NEP89 quenched the two films, and PET-MAD relaxed them, and then, with every mass set to 25 u, melted the middle of the stack at 5000 K, held it at 3200 K for 4.5 ps, cooled it to 1400 K in 9 ps and then to 100 K, and relaxed it. r²SCAN in our DFT code at 500 eV (PAW, Γ point, dipole correction) then relaxed it for up to 12 steps, towards 0.12 eV/Å. Atoms tagged 0 stayed where the potentials put them, and those tagged 2 moved as one body. The undoped stacks' and crystalline oxides' values were calculated beforehand in our DFT code, with the same PAW files. A threshold shift is the vacuum step of a blank, which is the same stack with a layer of HfO₂, less this stack's. The learned potential is poor for open 4f shells, so it melted La in place of Nd, and only the DFT relaxation tells the two apart. There Nd is trivalent, with its 4f electrons held in the core, so their levels are left out of the gap.", "check_against_measurements": "This method missed its check: for six elements, differences between mean shifts were 0.32 V off, where 0.25 was allowed and predicting no change gives 0.44. That supports a large change's direction, and not its size. The other quantities are unchecked. No measured shift was compared for Nd. No measured shift was compared for Sn.", "limits": "There is no silicon channel, gate metal or fixed charge, and the layer was put at the interface by hand. The potentials have no explicit long-range electrostatics. PET-MAD's energies favour large dipoles more than r²SCAN's do, so it probably exaggerates differences between layers. The slab's free faces can set its gap. The melt's height is fixed by an assumed volume for each oxide, which the added thickness mostly repeats.", "note": "This is one small glass. Its step scatters from glass to glass by 0.6 to 1.2 V, depending on the layer, so only the mean of many is a prediction. A state's shares are as our DFT code divides it among the atoms, and another division would give other shares.", "caution": "Some of these results are doubtful; see the notes after them.", "zero_of_the_shifts": "The blank only adds HfO₂ to HfO₂, which should shift nothing, yet its vacuum step lies 0.26 ± 0.05 V from that of the stack with no layer, for an unknown cause. So the zero of these shifts is unsure by about that much, and those from the blank were mostly more negative than the measured ones. This layer's mean shift is negative from the blank and positive from the stack with no layer, so the calculation doesn't show which way it moves a threshold.", "threshold_shift_of_all_cells_V": {"mean": -0.174, "standard_error": 0.07, "cells": 122, "mean_from_the_stack_with_no_layer": 0.072}, "r2SCAN": {"vacuum_step_hafnia_less_silica_eV": -1.47, "slab_gap_eV": 2.582, "highest_filled_state_shares": {"O": 0.95, "Si": 0.02, "Hf": 0.01, "Sn": 0.01, "Nd": 0.01}, "lowest_empty_state_shares": {"O": 0.58, "Si": 0.03, "Hf": 0.03, "Sn": 0.36, "Nd": 0.01}, "threshold_shift_V": 0.703, "largest_force_left_eV_per_angstrom": 0.839, "dopants": {"Nd": {"effective_coordination_number": 5.67, "oxygen_bond_angstrom": 2.428, "share_of_its_oxygens_on_Si": 0.09, "share_of_its_oxygens_on_Hf": 0.64}, "Sn": {"effective_coordination_number": 4.81, "oxygen_bond_angstrom": 2.029, "share_of_its_oxygens_on_Si": 0.38, "share_of_its_oxygens_on_Hf": 0.33}}, "Si_O_Si_bridges": 43, "oxygens_on_one_Si": 10, "O_O_bonds": 0}, "structure_from_the_learned_potentials": {"cell_angstrom": [10.5, 10.5, 29.0], "elements": "O Si Si O O Si Si O O Si O O O O O O Si Si O O O O O Si O O O O O Si O O Si Si Si O O O O O Si O Si O O Si O Si O O O O O O Si Si Si O Si O Si O O O O O Si Si Si O O O O O Hf O O O O O Hf O Hf O Hf O O O O Hf O O O O O Hf O Hf Hf O Hf O O Hf Hf O O O O Hf O O Hf O O Hf Hf O Hf Hf O Hf Hf O O O Hf O O O O Hf O Hf O O Hf Hf O O O O O O O O O O Sn O O O O O Sn Nd O Sn O O O Sn Sn Nd Sn O O", "tags": "10001001011011011111001100001111101001110010110010011001110010110010011122221221212122121122222112222121121211221221121211111121211221122211111111111111111111111111111", "positions_angstrom": [[10.124, 3.878, 9.715], [0.858, 0.258, 6.417], [0.683, 7.931, 6.069], [0.767, 7.976, 7.699], [6.321, 3.534, 13.002], [5.648, 7.048, 6.323], [1.409, 3.101, 6.482], [0.311, 2.697, 14.814], [6.904, 7.275, 5.271], [3.538, 2.479, 10.262], [10.342, 0.696, 11.992], [8.52, 2.298, 7.944], [4.224, 2.994, 11.612], [3.952, 0.931, 9.925], [2.857, 6.079, 7.789], [2.261, 9.44, 12.717], [0.17, 6.53, 12.637], [4.753, 3.941, 12.806], [9.821, 6.19, 11.223], [1.878, 8.695, 10.02], [10.346, 3.455, 6.224], [1.143, 9.414, 5.535], [0.252, 5.256, 13.637], [9.351, 0.16, 10.838], [4.306, 6.373, 5.668], [8.108, 4.556, 6.723], [7.948, 8.412, 7.356], [8.141, 2.042, 5.471], [2.176, 1.22, 14.047], [7.584, 2.437, 9.257], [8.515, 1.484, 10.291], [3.986, 7.948, 11.532], [4.952, 6.685, 11.235], [8.178, 8.204, 5.735], [5.506, 0.431, 10.124], [1.36, 10.481, 7.94], [1.685, 6.778, 5.541], [1.909, 2.486, 10.496], [6.082, 9.626, 9.285], [4.432, 6.102, 9.816], [8.206, 0.493, 6.025], [6.148, 6.028, 7.472], [7.699, 4.346, 12.848], [6.993, 0.261, 7.12], [9.733, 7.741, 13.185], [2.393, 8.348, 11.577], [1.627, 2.932, 8.069], [8.802, 3.104, 6.548], [10.048, 9.758, 9.636], [5.395, 8.51, 7.053], [6.852, 3.969, 8.974], [8.498, 5.864, 9.027], [3.885, 3.649, 9.114], [9.749, 0.4, 6.539], [2.838, 5.842, 6.195], [1.196, 3.561, 9.527], [9.154, 5.058, 10.291], [4.731, 5.521, 12.361], [6.639, 9.308, 7.788], [1.596, 1.596, 5.849], [10.045, 4.152, 14.675], [2.412, 4.269, 5.909], [5.723, 0.347, 11.713], [6.195, 1.692, 9.406], [9.667, 7.594, 5.546], [8.064, 9.692, 5.03], [3.325, 5.207, 9.114], [0.899, 9.18, 8.79], [7.376, 5.182, 8.04], [8.233, 9.664, 11.612], [8.756, 3.614, 13.802], [1.869, 5.018, 9.824], [4.584, 6.623, 22.159], [4.253, 8.372, 23.97], [3.105, 10.123, 23.544], [7.062, 4.873, 23.923], [3.55, 1.356, 16.519], [9.506, 8.376, 23.967], [7.105, 10.126, 21.964], [0.634, 3.073, 18.321], [0.441, 1.373, 22.437], [7.635, 5.889, 13.277], [5.698, 4.872, 22.445], [1.098, 8.357, 20.28], [3.108, 3.122, 23.541], [1.81, 4.878, 23.92], [0.657, 10.305, 18.274], [7.111, 6.617, 21.962], [5.862, 1.354, 20.289], [7.2, 10.148, 19.856], [4.581, 3.123, 22.151], [4.579, 10.125, 22.159], [9.832, 6.626, 22.154], [1.809, 1.373, 23.91], [9.506, 4.878, 23.97], [1.897, 10.233, 19.799], [3.284, 7.146, 18.555], [8.361, 6.623, 23.547], [5.696, 1.375, 22.448], [9.504, 1.369, 23.965], [8.359, 3.124, 23.552], [3.552, 9.92, 18.658], [1.856, 3.127, 21.957], [2.014, 3.221, 19.8], [4.758, 4.817, 18.636], [7.111, 3.123, 21.966], [3.1, 1.464, 19.964], [9.832, 3.127, 22.162], [0.629, 1.391, 20.335], [9.883, 1.454, 18.59], [9.825, 10.123, 22.149], [7.064, 8.372, 23.916], [9.753, 4.755, 18.128], [1.856, 10.12, 21.956], [1.86, 6.622, 21.957], [7.284, 3.1, 19.776], [7.61, 6.694, 19.691], [4.25, 1.377, 23.969], [4.846, 8.386, 18.305], [3.108, 6.622, 23.545], [3.216, 4.971, 20.044], [4.421, 1.473, 18.41], [1.846, 6.487, 19.854], [6.06, 6.648, 18.421], [0.637, 4.865, 20.328], [8.594, 3.014, 18.138], [0.446, 4.877, 22.442], [8.914, 6.606, 18.132], [1.812, 8.375, 23.914], [6.109, 10.362, 18.006], [5.863, 3.079, 18.316], [8.359, 10.122, 23.546], [7.062, 1.377, 23.924], [2.498, 6.072, 16.643], [5.773, 8.591, 20.235], [4.252, 4.869, 23.964], [0.445, 8.376, 22.439], [5.694, 8.374, 22.445], [4.357, 5.445, 16.792], [8.442, 1.283, 20.008], [5.982, 4.784, 20.334], [8.793, 0.234, 17.374], [6.498, 7.127, 11.029], [8.513, 0.514, 14.346], [1.899, 4.399, 15.852], [9.637, 4.798, 16.088], [8.465, 4.822, 19.85], [1.613, 6.991, 12.114], [2.661, 2.701, 15.277], [6.692, 8.542, 13.616], [3.968, 3.68, 14.153], [4.908, 8.433, 16.308], [5.892, 0.426, 14.862], [3.392, 3.272, 18.297], [7.912, 7.635, 12.335], [10.155, 8.524, 16.908], [8.134, 4.242, 11.257], [6.395, 7.147, 15.496], [8.382, 8.577, 19.801], [1.872, 7.713, 15.809], [0.515, 9.985, 15.311], [7.249, 10.418, 16.212], [6.95, 0.0, 13.183], [2.948, 9.657, 14.917], [0.101, 0.837, 13.954], [1.009, 6.016, 18.039], [7.832, 8.514, 16.184]]}, "structure_after_r2SCAN": {"cell_angstrom": [10.5, 10.5, 29.0], "elements": "O Si Si O O Si Si O O Si O O O O O O Si Si O O O O O Si O O O O O Si O O Si Si Si O O O O O Si O Si O O Si O Si O O O O O O Si Si Si O Si O Si O O O O O Si Si Si O O O O O Hf O O O O O Hf O Hf O Hf O O O O Hf O O O O O Hf O Hf Hf O Hf O O Hf Hf O O O O Hf O O Hf O O Hf Hf O Hf Hf O Hf Hf O O O Hf O O O O Hf O Hf O O Hf Hf O O O O O O O O O O Sn O O O O O Sn Nd O Sn O O O Sn Sn Nd Sn O O", "tags": "10001001011011011111001100001111101001110010110010011001110010110010011122221221212122121122222112222121121211221221121211111121211221122211111111111111111111111111111", "positions_angstrom": [[10.135, 3.953, 9.72], [0.858, 0.258, 6.417], [0.683, 7.931, 6.069], [0.767, 7.976, 7.699], [6.522, 3.712, 12.65], [5.648, 7.048, 6.323], [1.409, 3.101, 6.482], [0.417, 3.026, 14.692], [6.904, 7.275, 5.271], [3.54, 2.518, 10.2], [10.465, 0.84, 11.699], [8.52, 2.298, 7.944], [4.302, 3.054, 11.507], [3.884, 0.97, 9.802], [2.857, 6.079, 7.789], [2.561, 9.82, 12.401], [0.36, 6.674, 12.26], [4.915, 4.023, 12.641], [10.289, 6.477, 10.729], [1.939, 8.755, 9.953], [10.346, 3.455, 6.224], [1.143, 9.414, 5.535], [0.363, 5.28, 13.07], [9.381, 0.262, 10.677], [4.306, 6.373, 5.668], [8.108, 4.556, 6.723], [7.948, 8.412, 7.356], [8.141, 2.042, 5.471], [2.311, 1.745, 13.657], [7.524, 2.442, 9.186], [8.423, 1.579, 10.306], [4.148, 8.07, 11.37], [5.018, 6.742, 11.116], [8.178, 8.204, 5.735], [5.422, 0.456, 9.975], [1.36, 10.481, 7.94], [1.685, 6.778, 5.541], [1.926, 2.551, 10.507], [6.052, 9.613, 9.271], [4.498, 6.103, 9.738], [8.206, 0.493, 6.025], [6.148, 6.028, 7.472], [7.745, 4.699, 12.905], [6.993, 0.261, 7.12], [9.756, 7.711, 12.875], [2.588, 8.563, 11.456], [1.627, 2.932, 8.069], [8.802, 3.104, 6.548], [10.017, 9.772, 9.544], [5.395, 8.51, 7.053], [6.852, 3.969, 8.974], [8.512, 5.936, 8.928], [3.896, 3.656, 9.034], [9.749, 0.4, 6.539], [2.838, 5.842, 6.195], [1.21, 3.603, 9.518], [9.341, 5.315, 10.169], [4.773, 5.618, 12.271], [6.639, 9.308, 7.788], [1.596, 1.596, 5.849], [10.24, 4.498, 14.365], [2.412, 4.269, 5.909], [5.639, 0.442, 11.565], [6.144, 1.675, 9.229], [9.667, 7.594, 5.546], [8.064, 9.692, 5.03], [3.359, 5.212, 9.078], [0.899, 9.18, 8.79], [7.376, 5.182, 8.04], [8.277, 9.76, 11.456], [8.801, 3.954, 13.828], [1.93, 5.035, 9.839], [5.02, 7.175, 21.346], [4.69, 8.924, 23.157], [3.541, 10.675, 22.731], [7.499, 5.425, 23.11], [3.672, 1.656, 16.077], [9.943, 8.928, 23.154], [7.542, 10.678, 21.151], [1.158, 3.569, 17.468], [0.878, 1.925, 21.624], [7.419, 6.206, 13.56], [6.134, 5.424, 21.632], [1.591, 8.863, 19.384], [3.544, 3.675, 22.728], [2.247, 5.43, 23.107], [1.045, 10.839, 17.531], [7.547, 7.169, 21.149], [6.336, 1.891, 19.457], [7.766, 10.724, 19.052], [5.018, 3.675, 21.338], [5.016, 10.678, 21.346], [10.269, 7.179, 21.341], [2.245, 1.925, 23.097], [9.942, 5.43, 23.157], [2.301, 10.776, 19.037], [3.953, 7.364, 17.758], [8.798, 7.175, 22.734], [6.132, 1.927, 21.635], [9.94, 1.921, 23.152], [8.796, 3.676, 22.739], [3.917, 10.258, 18.04], [2.292, 3.679, 21.144], [2.504, 3.743, 18.986], [5.224, 5.403, 17.824], [7.548, 3.676, 21.152], [3.594, 2.023, 19.128], [10.268, 3.679, 21.348], [1.096, 1.991, 19.516], [10.333, 1.998, 17.84], [10.262, 10.675, 21.336], [7.501, 8.925, 23.102], [10.276, 5.319, 17.614], [2.292, 10.672, 21.144], [2.296, 7.175, 21.144], [7.741, 3.649, 19.016], [8.026, 7.259, 18.988], [4.687, 1.93, 23.156], [5.281, 8.936, 17.662], [3.544, 7.174, 22.732], [3.706, 5.408, 19.296], [4.938, 2.024, 17.666], [2.395, 6.991, 19.069], [6.644, 7.142, 17.417], [1.102, 5.404, 19.467], [9.084, 3.586, 17.446], [0.883, 5.429, 21.63], [9.466, 7.147, 17.593], [2.249, 8.927, 23.101], [6.414, 10.814, 17.333], [6.307, 3.628, 17.536], [8.796, 10.674, 22.733], [7.498, 1.929, 23.112], [3.02, 6.627, 15.832], [6.317, 8.952, 19.435], [4.689, 5.421, 23.151], [0.882, 8.929, 21.626], [6.13, 8.926, 21.632], [5.098, 6.081, 15.687], [8.937, 1.876, 19.321], [6.404, 5.425, 19.462], [9.01, 0.607, 17.011], [6.591, 7.119, 10.909], [8.689, 0.837, 13.909], [2.25, 4.994, 15.114], [10.036, 5.46, 15.598], [8.896, 5.363, 19.214], [1.823, 7.284, 12.152], [2.796, 3.146, 15.024], [6.741, 8.743, 13.386], [4.426, 3.686, 14.099], [5.14, 8.823, 15.661], [6.1, 0.75, 14.51], [3.842, 3.906, 17.337], [7.935, 7.766, 12.161], [10.621, 8.893, 16.514], [8.357, 4.97, 11.414], [6.594, 7.459, 15.201], [8.871, 9.112, 19.114], [2.23, 8.243, 15.232], [0.714, 10.329, 14.833], [7.644, 10.718, 15.657], [7.038, 0.225, 12.842], [3.244, 10.218, 14.496], [0.336, 1.236, 13.584], [1.54, 6.619, 17.274], [8.122, 8.767, 15.69]]}, "notes_on_the_results": {"known_limit": "Where our DFT code holds a lanthanide's 4f shell in the core, it uses pslibrary's PAW files with an added f projector. That projector was set by agreement with VASP, so a repeat in VASP isn't wholly independent. "}, "run_times": ["melt and quench of 2 cells with the learned potential PET-MAD, 64 runs (167 atoms): 2,183 to 5,127 s each on 4 vCPUs (AMD EPYC, Intel Xeon).", "r²SCAN relaxation in our DFT code, 128 runs (167 atoms): 126 to 1,354 s each on 16 vCPUs (AMD EPYC, Intel Xeon).", "HSE06 single point in our DFT code, 3 runs (167 atoms): 932 to 1,155 s each on 16 vCPUs (Intel Xeon)."]}